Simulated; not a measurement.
{"fragment": "H", "formula": "H", "covered_by": "Cl*, 8 in the cell, or 5.2 a nm²", "face": "NbSi₂(10-12)", "about": "Part of a network of reactions for the thermal atomic layer deposition of NbSi2 on itself. The slab was cut from the crystal at rev-vdW-DF2's lattice (a = 4.810, c = 6.607 Å), and is 7.6 Å thick, with its lowest 52% of atoms held and Si outermost. In rev-vdW-DF2 it had the lowest surface energy, by only 1 to 3%, of 24 endings of 6 low-index faces that aren't polar, each in its smallest cell, at chemical potentials midway between those of the film's equilibria with its two neighbouring solids. In rev-vdW-DF2's tests of this slab with Cl, CO and an adatom, a finer k-mesh than the energies' moved an energy of adsorption by up to 0.006 eV (0.5%), a wider cell (where the site was the same) by 0.01 eV (1.0%), and more held layers by 0.03 eV (2.5%), where the percentages are of those energies' mean size.", "method": "Plane-wave PAW DFT in our DFT code. rev-vdW-DF2 made the structures and vibrations, from starts that learned potentials proposed, and r²SCAN+rVV10, optB88-vdW and RPBE are single points on those structures. optB88-vdW is close kin to rev-vdW-DF2, so their agreement shows little. RPBE has no dispersion, so it binds large fragments too weakly, to the slab and to each other. A star marks what is adsorbed. Energies are electronic, with no zero-point energy unless they say so. PET-MAD ran with D3 dispersion. The slab is Nb27Si60, with its lowest 45 atoms held, in a cell of 1.53 nm² by 22.5 Å, with a dipole correction. Its k-mesh is 2×2 shifted for structures and 3×3 shifted for energies, which are extrapolated from a Gaussian smearing of 0.2 eV. Each energy had a search for lower electronic states. rev-vdW-DF2's also tested for a magnet, and the other methods have spin only where it found one. In a bond or a structure the slab's atoms are marked (s) and the layer's (l), and z is from the slab's highest atom under the layer alone. Atoms count as bonded within 1.22 times the sum of their covalent radii plus 0.1 Å, and hollows of different stacking aren't told apart. Wavenumbers are with the slab held still, so by the reduced mass the stretch of a bond to one of its atoms is too low, by up to about half where that atom is much the lighter. The layer is held still too, so the stretch of a heavy atom's bond to one of its light atoms can be several times too low. The layer's copies are spectators, and whatever the equation names is added to them. Every structure has that same count, which stay whole on the slab but are arranged anew, and its energy is taken against the layer alone, as its own search arranged it, which needn't be the lowest way. What is added can squeeze the spectators into the rest of a small cell, which can cost more than on a wide face at this coverage. Only a metal atom that is added, bare or in a complex, may bond to spectators, and not if one of its ligands is their like. Any other bond to one counts as another species, and so as another step. Whether such a layer would form, or last at a process's temperature, isn't tested here.", "the_layer_alone_in_rev-vdW-DF2": {"copies_by_their_bonds": {"Cl to 1 Nb and 1 Si": 6, "Cl to 1 Si": 2}}, "known_errors": ["Against 9 binding energies of H, O and small molecules on Ru, Rh and Ir, derived from measurements, the mean absolute error was 0.33 eV (29% of the mean size) in rev-vdW-DF2, 0.49 (43%) in r²SCAN+rVV10, 0.33 (29%) in optB88-vdW and 0.29 (25%) in RPBE. In rev-vdW-DF2, all of them were too strong. RPBE's error is mostly that of NH₃ and two alkanes, which it binds too weakly or not at all. In rev-vdW-DF2, 7 differences between them of over 0.2 eV (0.61 on average) were 25% off, and 100% had the right sign. So rev-vdW-DF2 missed our pass mark (0.2 eV and 25%, with differences under 50% off and 85% right in sign). Trends between faces are barely tested. No measured case had a halogen, a precursor or a large ligand, or was on Mo or a compound.", "That check is of clean faces. Among spectators only two values were checked, water's binding among O on Ru and CO's barrier to burning among O on Rh (with 0.44 of a layer, against the measured 0.5), and the mean absolute error was 0.18 eV (20% of the mean size) in rev-vdW-DF2, 0.33 (37%) in r²SCAN+rVV10, 0.18 (21%) in optB88-vdW and 0.27 (30%) in RPBE. These are too few for a pass.", "A lower arrangement may exist. A fragment that is no step's reactant has seldom had such a start.", "Of 161 random states and tops on covered faces, a search twice as long from another seed found one lower by over 0.1 eV for 29 (18%), by 1.12 eV at most, and only a higher one for 25. It found one for 1 of the 2 that had none.", "In 14 random cases with no spin in the narrower cells, VASP's r²SCAN+rVV10 gave the saddles' heights over their two ends within 0.008 eV of this program's on average (1.0% of their mean size), and 0.04 eV at worst."], "search": "The learned potential PET-MAD relaxed 118 starts, and then 64 changes to the lowest. Some were set aside, as it bonded to a spectator (3 starts). Another learned potential relaxed the lowest again. DFT relaxed 5 of the proposed structures.", "reaction": "0.5 H2(g) → H*", "its_energy_eV": {"covered": {"rev-vdW-DF2": -0.16, "r²SCAN+rVV10": -0.21, "optB88-vdW": -0.2, "RPBE": -0.12, "range": "0.09 eV, 52% of their mean size (0.05 eV without RPBE)", "signs": "agree"}, "clean": {"rev-vdW-DF2": -0.45, "r²SCAN+rVV10": -0.54, "optB88-vdW": -0.42, "RPBE": -0.32}}, "rise_from_the_clean_face_eV": {"rev-vdW-DF2": 0.29, "r²SCAN+rVV10": 0.33, "optB88-vdW": 0.23, "RPBE": 0.2, "range": "0.13 eV, 50% of their mean size (0.10 eV without RPBE)", "signs": "agree"}, "in_rev-vdW-DF2": {"bonded": "H to 1 Si", "bonded_on_the_clean_face": "H to 1 Nb and 1 Si", "bonds_to_the_slab_Å": {"H1–Si(s)": [1.51]}, "bader_charge_e": -0.61, "work_function_eV": {"the_layer_alone": 5.1, "with_it": 5.17}, "wavenumbers_cm-1": "495 520 1985", "to_the_nearest_spectators_Å": ["H1–Cl(l) 3.70", "H1–Cl(l) 4.45", "H1–Cl(l) 4.65"], "structure_Å": "H1 0.00 0.00 1.47; Si(s) -0.21 0.35 0.01; Cl(l) -3.39 1.48 1.42; Cl(l) 4.33 -0.93 1.02; Cl(l) 1.10 -4.49 1.02"}, "run_times": ["a search for a fragment's layers with the learned potential PET-MAD (107 atoms): 3,596 s on 16 vCPUs (AMD EPYC).", "anneals by molecular dynamics, and relaxations with a learned potential, and not DFT (95 atoms): 55 s on one shared H100.", "relaxations with a learned potential, and not DFT, 2 runs (95 to 96 atoms): 1 to 2 s each on one shared H100.", "rev-vdW-DF2 relaxation of a slab in our DFT code, 10 runs (95 to 96 atoms): 51 to 256 s each on 16 vCPUs (AMD EPYC, Intel Xeon).", "rev-vdW-DF2 single point on a slab in our DFT code, with a search for lower electronic states, 4 runs (95 to 96 atoms): 22 to 456 s each on 16 vCPUs (AMD EPYC, Intel Xeon).", "a search for a fragment's poses with the learned potential PET-MAD (88 atoms): 64 s on 16 vCPUs (AMD EPYC).", "a search for a fragment's poses among spectators with the learned potential PET-MAD (96 atoms): 282 s on 16 vCPUs (AMD EPYC).", "r²SCAN+rVV10 single point on a slab in our DFT code, with a search for lower electronic states, 2 runs (95 to 96 atoms): 102 to 241 s each on 16 vCPUs (AMD EPYC).", "optB88-vdW single point on a slab in our DFT code, with a search for lower electronic states, 2 runs (95 to 96 atoms): 60 to 102 s each on 16 vCPUs (AMD EPYC, Intel Xeon).", "RPBE single point on a slab in our DFT code, with a search for lower electronic states, 2 runs (95 to 96 atoms): 38 to 48 s each on 16 vCPUs (AMD EPYC).", "rev-vdW-DF2 force constants of an adsorbate by finite differences in our DFT code (96 atoms): 92 s on 16 vCPUs (AMD EPYC)."]}